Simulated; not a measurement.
{"formula": "La5AuSn2", "space_group": "Pbam", "property": "orbital make-up of the electronic states", "method": {"name": "r²SCAN, with Löwdin's projections of the states", "program": "our DFT code", "known_error": "In our tests on 61 crystals, our DFT code and VASP agreed within 0.05 eV on a centre and 1 point on a share nine times in ten, but another choice of orbitals often changes a share by 10 to 60% of itself, and typically moves a centre by 0.1 eV, or by 0.3 for an early metal's d and 0.7 for a metal's p."}, "notes": ["Our DFT code projects the states on free atoms' orbitals, made orthogonal by Löwdin's method, and our own script averages over energy, so counts and shares are approximate.", "A shell's centre is the mean energy of the middle 80% of its filled states, over all its element's atoms, and its marks are the means around their 10% and 90% points. Its count includes its share of the bonds, so a formally empty shell has one too.", "Energies are from the Fermi level, and states are counted down to −12 eV, or −17 for La 5d, Sn 5s and Sn 5p. A shell may have gaps between its marks, so its centre is a mean and needn't be a level. Weight in a distant band can pull a mark far out, and the centre too.", "Densities of states are of both spins, and are converged to about 5%, except beside narrow peaks and in dips. Those at the Fermi level are averaged over about 0.1 eV, so beside a steep edge they take in its tail.", "The rest of the states lies in shells that aren't named, such as most elements' outer s, or in no orbital, as between the atoms. Most metals' empty p shells aren't projected on, so their neighbours' counts and shares take in part of that weight.", "The d shell of La is wide enough to take in part of the neighbours' states, so its weight in the filled states and at the Fermi level can be too high.", "The f shell of La is empty in the free atom, so its count is mixed in from other states, and its weight in the filled states and at the Fermi level depends much on the projection.", "These states are calculated without spin–orbit coupling, which would split Au 5d and Sn 5p."], "caution": "The crystal's structure or ground state is in some doubt; see the notes after the results.", "values": {"filled_shells": {"La 5d": {"electrons_per_atom": 2.1, "centre_eV": -1.56, "lower_mark_eV": -5.3, "upper_mark_eV": -0.3}, "La 4f": {"electrons_per_atom": 0.1, "centre_eV": -1.34, "lower_mark_eV": -4.9, "upper_mark_eV": -0.2}, "Au 5d": {"electrons_per_atom": 9.4, "centre_eV": -5.2, "lower_mark_eV": -5.4, "upper_mark_eV": -5.0}, "Sn 5s": {"electrons_per_atom": 1.4, "centre_eV": -6.99, "lower_mark_eV": -7.3, "upper_mark_eV": -6.3}, "Sn 5p": {"electrons_per_atom": 3.0, "centre_eV": -1.63, "lower_mark_eV": -2.5, "upper_mark_eV": -0.8}}, "states_at_the_fermi_level_per_eV_per_atom": 0.61, "mean_states_per_eV_per_atom_in_ranges_from_the_fermi_level": {"−1.5 to 0 eV": 0.88, "−0.3 to 0 eV": 0.58, "0 to 0.3 eV": 0.96, "0 to 1.5 eV": 1.31}, "shares_at_the_fermi_level_percent": {"La 5d": 72, "La 4f": 7, "Sn 5p": 7, "Au 5d": 1, "the rest": 12}, "states_at_the_fermi_level_per_eV_per_atom_of_its_element": {"La 5d": 0.71, "La 4f": 0.071, "Au 5d": 0.057, "Sn 5s": 0.01, "Sn 5p": 0.18}}, "structure": {"cell": {"a": 8.362, "b": 13.019, "c": 4.881}, "sites": [["La", "2a", 0, 0, 0], ["La", "4g", 0.1579, 0.2837, 0], ["La", "4h", 0.1873, 0.5655, 0.5], ["Au", "2c", 0, 0.5, 0], ["Sn", "4h", 0.0689, 0.8292, 0.5]], "relaxed_in": "r²SCAN", "starting_structure": "a calculated one from the Alexandria database"}, "ground_state": {"method": "r²SCAN", "program": "our DFT code", "energy_above_hull_meV_per_atom": 12, "magnetic_order": "none"}, "notes_on_the_results": {"notes": ["Within 1.5 eV of the Fermi level the density of states, per eV and atom and averaged over about 0.1 eV, is highest (2.67) at the upper end of that range. Within 1.5 eV of the Fermi level it is lowest (0.51) at −0.10 eV.", "The remaining notes are on the crystal's structure and ground state.", "The crystal lies 12 meV per atom above another structure of this formula, one built by analogy with a form of La₅CoSn₂, in space group Pnma."]}, "run_times": {"this_property": ["Our DFT code, r²SCAN single point with density of states (16 atoms, 105 k-points, 560-point k-mesh for the density of states): 75 s on 16 vCPUs (AMD EPYC)."]}}